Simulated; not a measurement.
{"material": "amorphous Zr₀.₉P₀.₁O₂.₀₅ on 4H-SiC", "family": "amorphous insulators on GaN and silicon carbide", "design": {"channel": "4H-SiC", "host": "Zr", "guest": "P", "share": 0.1, "nitrogen": 0}, "what": "one cell of amorphous Zr₀.₉P₀.₁O₂.₀₅", "formula": "Zr31O72P4", "method": "Quenched from the melt with the learned potential PET-MAD, which also gave the vibrations, and relaxed with its cell in r²SCAN (our DFT code). The gap with vibrations is from one snapshot, so its difference from the gap at rest is noisy. A gap is at Γ. It passes over one filled level for every 20 anions, and up to as many empty ones that are spread over fewer than ten atoms. The optical permittivity is from r²SCAN in VASP.", "check_against_measurements": {"summary": "Barriers for holes were compared with 18 photoemission values from three groups, mostly of simple oxides on GaN. A change of insulator within one group's values was 0.63 eV off, against 1.03 eV for predicting no change, but among the metal oxides alone it was hardly better than predicting no change. Barriers for electrons failed the same check (1.6 eV off, no better than no change), and oxynitrides, the interface's own dipole and the other properties are unchecked.", "properties": {"barrier for holes": {"bar": "missed, with an error in a change of 0.63 eV, where 0.5 was allowed and predicting no change gives 1.03", "least_change_taken_as_resolved": "0.65 eV"}}, "failed": {"barrier for electrons": "an error in a change of 1.63 eV, against a bar of 0.50 and 1.60 for predicting no change"}}, "known_limit": "Against 12 measured cases on GaN and SiC, ten of this method's conduction edges were within about 0.8 eV, as often high as low. MgO's was about 3 eV too low, and that of an oxide of Al and Ti 1.5 eV too high. So a change in the barrier for electrons between insulators was no better than predicting none.", "caveats": ["By our own rule, a cell is partly crystallised if its cations' strongest Bragg peak is over half a perfect crystal's. Glassy ones have 0.15 to 0.4 of it, and some lie between.", "The hybrid's gaps of these glasses can miss those of real films by about 2 eV either way. Silica's is 9.9 eV against a measured 8.9 (Afanas'ev and Stesmans, 2000), and MgO's barriers on GaN are 2.3 eV for holes and 0.1 for electrons, against a measured 1.2 and 2.8 (Supardan and colleagues, 2019)."], "quench_ps": 13.8, "partly_crystallised": false, "density_g_cm3": 4.777, "optical_permittivity_zz": 4.087, "gap_ev": {"r2scan": 4.292, "hse06": 5.376, "dielectric_dependent_pbe0": 6.096, "dielectric_dependent_pbe0_with_vibrations": 5.876}, "cations": {"P": {"anions_around": 4.0, "median_bond_angstrom": 1.536}, "Zr": {"anions_around": 6.419, "median_bond_angstrom": 2.123}}, "largest_force_left_ev_angstrom": 0.064, "structure_from_learned_potential": {"lattice_angstrom": [[11.262, 0.0, 0.0], [0.0, 11.262, 0.0], [0.0, 0.0, 11.262]], "sites_fractional": [["Zr", 0.4198, 0.7192, 0.898], ["P", 0.9224, 0.5166, 0.6891], ["Zr", 0.1485, 0.0966, 0.9323], ["O", 0.4942, 0.388, 0.0607], ["Zr", 0.1476, 0.9039, 0.1676], ["O", 0.2749, 0.9967, 0.5038], ["Zr", 0.4069, 0.4183, 0.531], ["O", 0.3783, 0.6152, 0.0253], ["O", 0.5612, 0.8863, 0.5675], ["O", 0.4796, 0.6192, 0.7677], ["O", 0.8144, 0.0479, 0.3176], ["Zr", 0.6097, 0.6527, 0.3635], ["O", 0.4889, 0.2462, 0.8849], ["O", 0.1728, 0.4453, 0.1348], ["O", 0.0039, 0.0144, 0.8354], ["O", 0.2108, 0.7448, 0.1076], ["O", 0.0731, 0.7887, 0.7021], ["O", 0.9451, 0.5973, 0.7969], ["P", 0.9514, 0.0531, 0.7128], ["Zr", 0.2143, 0.9099, 0.6643], ["P", 0.5745, 0.9633, 0.8509], ["Zr", 0.2902, 0.1685, 0.4428], ["O", 0.1337, 0.7791, 0.484], ["O", 0.3847, 0.3517, 0.6969], ["Zr", 0.3785, 0.7019, 0.1832], ["O", 0.0686, 0.5832, 0.0016], ["O", 0.9245, 0.2337, 0.2346], ["Zr", 0.0856, 0.3122, 0.2188], ["Zr", 0.9724, 0.7761, 0.5479], ["O", 0.844, 0.1199, 0.9895], ["O", 0.6912, 0.9456, 0.922], ["O", 0.9139, 0.1835, 0.7385], ["O", 0.5739, 0.3487, 0.556], ["O", 0.2486, 0.5255, 0.5702], ["O", 0.3558, 0.7941, 0.5837], ["O", 0.7763, 0.754, 0.0068], ["Zr", 0.8806, 0.8604, 0.2908], ["O", 0.4837, 0.818, 0.0727], ["Zr", 0.0964, 0.6098, 0.1843], ["Zr", 0.2743, 0.6673, 0.4756], ["O", 0.0404, 0.9591, 0.3168], ["O", 0.9357, 0.3991, 0.9475], ["O", 0.0083, 0.7811, 0.1862], ["O", 0.5929, 0.0463, 0.7445], ["Zr", 0.8737, 0.5964, 0.0004], ["Zr", 0.4204, 0.023, 0.1238], ["O", 0.4761, 0.0029, 0.9332], ["O", 0.6016, 0.0205, 0.4047], ["O", 0.513, 0.5775, 0.2253], ["O", 0.8394, 0.9754, 0.6966], ["Zr", 0.6605, 0.849, 0.1029], ["O", 0.4162, 0.0939, 0.3197], ["O", 0.3237, 0.9047, 0.2408], ["O", 0.0488, 0.4637, 0.3227], ["O", 0.7196, 0.2894, 0.06], ["O", 0.2576, 0.0055, 0.0446], ["O", 0.7184, 0.5202, 0.3025], ["O", 0.2686, 0.7784, 0.8256], ["O", 0.3088, 0.3567, 0.9503], ["O", 0.1453, 0.1864, 0.3279], ["Zr", 0.4384, 0.9358, 0.4286], ["O", 0.6065, 0.025, 0.1442], ["O", 0.226, 0.2981, 0.5391], ["Zr", 0.968, 0.1172, 0.3718], ["Zr", 0.8127, 0.275, 0.9104], ["Zr", 0.6359, 0.4317, 0.1558], ["O", 0.0113, 0.4156, 0.6656], ["O", 0.251, 0.6306, 0.302], ["O", 0.6688, 0.6762, 0.5319], ["O", 0.985, 0.7788, 0.9313], ["O", 0.6516, 0.2626, 0.2677], ["O", 0.6978, 0.2732, 0.7695], ["Zr", 0.5306, 0.2308, 0.7048], ["Zr", 0.1139, 0.6866, 0.8509], ["Zr", 0.7059, 0.9853, 0.5513], ["O", 0.7031, 0.7831, 0.2664], ["O", 0.719, 0.5197, 0.0305], ["O", 0.5432, 0.836, 0.8017], ["O", 0.9289, 0.5986, 0.5772], ["O", 0.8497, 0.8925, 0.4805], ["O", 0.2383, 0.0251, 0.7868], ["O", 0.0409, 0.9903, 0.0474], ["O", 0.1406, 0.2612, 0.8252], ["O", 0.9147, 0.1768, 0.5197], ["O", 0.0475, 0.0172, 0.621], ["Zr", 0.5262, 0.7153, 0.6284], ["Zr", 0.1292, 0.4035, 0.9613], ["P", 0.4217, 0.2972, 0.9913], ["Zr", 0.5629, 0.2046, 0.411], ["O", 0.4589, 0.5911, 0.4932], ["O", 0.6834, 0.1627, 0.5581], ["O", 0.9202, 0.7021, 0.3848], ["O", 0.9162, 0.5653, 0.1715], ["O", 0.4086, 0.3128, 0.3872], ["O", 0.8217, 0.9423, 0.1302], ["Zr", 0.807, 0.2909, 0.6069], ["Zr", 0.1945, 0.3729, 0.6982], ["O", 0.4432, 0.1477, 0.558], ["O", 0.1097, 0.2376, 0.0539], ["Zr", 0.8904, 0.9233, 0.9631], ["O", 0.1772, 0.5133, 0.8148], ["Zr", 0.7591, 0.1356, 0.1596], ["Zr", 0.8876, 0.5231, 0.3708], ["O", 0.8312, 0.3935, 0.4694], ["O", 0.8022, 0.4588, 0.705], ["O", 0.4647, 0.7736, 0.3526], ["O", 0.3949, 0.1957, 0.0806]]}, "structure_after_r2scan": {"lattice_angstrom": [[11.409, 0.075, 0.167], [0.075, 11.141, -0.354], [0.167, -0.354, 11.237]], "sites_fractional": [["Zr", 0.4232, 0.7219, 0.8332], ["P", 0.8792, 0.5547, 0.7045], ["Zr", 0.1632, 0.1162, 0.9396], ["O", 0.4658, 0.3868, 0.0201], ["Zr", 0.1408, 0.8999, 0.1428], ["O", 0.2686, 0.0062, 0.5125], ["Zr", 0.449, 0.4453, 0.5689], ["O", 0.4049, 0.6671, 0.9871], ["O", 0.6065, 0.8346, 0.5352], ["O", 0.492, 0.591, 0.7067], ["O", 0.8243, 0.0228, 0.3764], ["Zr", 0.6017, 0.6671, 0.3346], ["O", 0.4775, 0.1959, 0.8865], ["O", 0.1513, 0.4503, 0.1261], ["O", 0.0009, 0.0275, 0.8388], ["O", 0.2025, 0.7212, 0.1079], ["O", 0.0567, 0.7963, 0.7077], ["O", 0.9256, 0.6256, 0.8147], ["P", 0.9478, 0.0565, 0.7174], ["Zr", 0.2109, 0.9084, 0.664], ["P", 0.5814, 0.923, 0.827], ["Zr", 0.2818, 0.1751, 0.4517], ["O", 0.1676, 0.7759, 0.5027], ["O", 0.3907, 0.3406, 0.7069], ["Zr", 0.3662, 0.7188, 0.17], ["O", 0.0451, 0.5993, 0.0011], ["O", 0.92, 0.2139, 0.2465], ["Zr", 0.075, 0.3093, 0.2144], ["Zr", 0.9997, 0.7535, 0.5396], ["O", 0.8301, 0.1197, 0.9878], ["O", 0.6687, 0.9443, 0.9246], ["O", 0.9048, 0.1889, 0.7447], ["O", 0.5937, 0.3369, 0.5775], ["O", 0.2853, 0.5231, 0.5642], ["O", 0.3716, 0.8199, 0.5941], ["O", 0.8151, 0.785, 1.0], ["Zr", 0.8877, 0.851, 0.2974], ["O", 0.4987, 0.8453, 0.125], ["Zr", 0.08, 0.614, 0.2009], ["Zr", 0.3119, 0.6727, 0.4656], ["O", 0.045, 0.9494, 0.312], ["O", 0.9103, 0.4179, 0.9496], ["O", 0.9947, 0.7826, 0.1649], ["O", 0.5902, 0.0148, 0.7318], ["Zr", 0.8605, 0.6061, 0.0104], ["Zr", 0.4175, 0.0166, 0.158], ["O", 0.4567, 0.9079, 0.8788], ["O", 0.5978, 0.0088, 0.4152], ["O", 0.4988, 0.5921, 0.2023], ["O", 0.8378, 0.9823, 0.6921], ["Zr", 0.6719, 0.8738, 0.1009], ["O", 0.4134, 0.0827, 0.3334], ["O", 0.2977, 0.8947, 0.2264], ["O", 0.0183, 0.4492, 0.3168], ["O", 0.7121, 0.3034, 0.0665], ["O", 0.2671, 0.0254, 0.0529], ["O", 0.6909, 0.5096, 0.2693], ["O", 0.2605, 0.7626, 0.7911], ["O", 0.2841, 0.265, 0.9789], ["O", 0.1505, 0.1912, 0.3233], ["Zr", 0.4432, 0.9375, 0.4751], ["O", 0.6121, 0.041, 0.1501], ["O", 0.1783, 0.2736, 0.5592], ["Zr", 0.9788, 0.1144, 0.3793], ["Zr", 0.8121, 0.2723, 0.9063], ["Zr", 0.6069, 0.4564, 0.1137], ["O", 0.8943, 0.4204, 0.7134], ["O", 0.2504, 0.6306, 0.304], ["O", 0.7309, 0.6413, 0.4592], ["O", 0.0696, 0.841, 0.9582], ["O", 0.6598, 0.245, 0.2969], ["O", 0.6899, 0.2833, 0.7825], ["Zr", 0.5379, 0.2063, 0.7137], ["Zr", 0.1049, 0.6988, 0.8508], ["Zr", 0.7303, 0.9715, 0.5324], ["O", 0.7151, 0.7831, 0.2526], ["O", 0.6916, 0.5532, 0.0074], ["O", 0.604, 0.7916, 0.7691], ["O", 0.949, 0.5907, 0.593], ["O", 0.865, 0.8489, 0.489], ["O", 0.2352, 0.0303, 0.7912], ["O", 0.044, 0.0352, 0.0725], ["O", 0.1348, 0.2783, 0.8206], ["O", 0.9216, 0.2011, 0.5205], ["O", 0.044, 0.0236, 0.6214], ["Zr", 0.6219, 0.6752, 0.6125], ["Zr", 0.0918, 0.4151, 0.9558], ["P", 0.4165, 0.2603, 0.9979], ["Zr", 0.5631, 0.1936, 0.4283], ["O", 0.5041, 0.5944, 0.479], ["O", 0.6882, 0.1487, 0.5699], ["O", 0.9724, 0.6813, 0.3639], ["O", 0.8952, 0.5657, 0.1742], ["O", 0.4103, 0.31, 0.4376], ["O", 0.8266, 0.9676, 0.1519], ["Zr", 0.7963, 0.2975, 0.6036], ["Zr", 0.2159, 0.3716, 0.7014], ["O", 0.4493, 0.1229, 0.5718], ["O", 0.0574, 0.2571, 0.038], ["Zr", 0.9175, 0.9468, 0.9847], ["O", 0.1641, 0.516, 0.8132], ["Zr", 0.755, 0.155, 0.1677], ["Zr", 0.8495, 0.523, 0.3595], ["O", 0.8078, 0.404, 0.4723], ["O", 0.7497, 0.587, 0.6966], ["O", 0.4388, 0.7762, 0.3601], ["O", 0.4394, 0.1916, 0.1084]]}, "run_times": ["r²SCAN and HSE06 on the channel's crystal in our DFT code (8 atoms): 8 s on 16 vCPUs (Intel Xeon).", "melt, quench and vibrations of the glass with PET-MAD, 6 runs (107 atoms): 3,050 to 3,135 s each on 4 vCPUs (AMD EPYC).", "r²SCAN relaxation of the glass in our DFT code, 6 runs (107 atoms): 244 to 1,217 s each on 16 vCPUs (AMD EPYC, Intel Xeon).", "levels of the glass in our DFT code, once with HSE06 and twice with dielectric-dependent PBE0, 6 runs (107 atoms): 232 to 484 s each on 16 vCPUs (AMD EPYC, Intel Xeon).", "melt and quench of the insulator on the channel with PET-MAD, 10 runs (287 atoms): 834 to 2,010 s each on 16 vCPUs (AMD EPYC, Intel Xeon).", "r²SCAN relaxation of the stack in our DFT code, 10 runs (383 atoms): 207 to 511 s each on 16 vCPUs (AMD EPYC, Intel Xeon)."]}